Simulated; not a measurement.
{"material": "Cmcm NbB(010) on P-6m2 NbN(10-10)", "family": "joints between two conductors", "design": {"substrate": "NbN P-6m2", "film": "NbB", "fit": 1}, "method": "One abrupt interface between two stoichiometric slabs in vacuum, at 0 K, with the film strained to the substrate. Indices are on the axes of each space group's standard setting. Each crystal was relaxed beforehand in r²SCAN+rVV10 in VASP. The learned potential PET-MAD ranked its faces and endings, and with D3 chose the arrangement, and but for magnetic metals and some other magnets set the film's thinning and inner displacements and each slab's far face, which DFT holds as they are. r²SCAN+rVV10 in our DFT code (PAW, 480 eV, dipole correction) relaxed up to 6 Å on each side of the interface, and the same atoms of each slab alone, for up to three pairs of endings. The values are those of the pair with the highest work of separation less the cost of its two cuts, which is the potential's less what the bare slabs gain in DFT.", "check_against_measurements": {"summary": "The works were compared with published values for 30 pairs. The 6 pairs of solid elements, whose values rest on estimated surface energies, were 0.27 J/m² off (root mean square), but the 24 of a metal on a carbide, nitride or boride, mostly measured as liquid drops and then raised by 28% (the median by which the solid metals' calculated surface energies exceed their liquids' measured surface tensions), were 1.3 J/m² too high on average, and their differences hardly beat predicting none (1.15 against 1.26 J/m²). The work functions of 41 faces, nearly all of elements, were 0.31 eV off, and 0.11 eV too low on average. Works between other compounds, and the distance, are unchecked. About a fifth of the library was added after this comparison: most of its magnets, ordered alloys and semimetals, every crystal of over 24 atoms, and those with Pr, Nd or a noble gas.", "properties": {"work of separation": {"bar": "missed, with an error in a change of 1.18 J/m², against a bar of 0.45 and 1.44 for predicting no change", "least_change_taken_as_resolved": "1.45 J/m²"}, "contact potential": {"bar": "missed, with an error in a change of 0.41 eV, against a bar of 0.30 and 0.82 for predicting no change", "least_change_taken_as_resolved": "0.45 eV"}}}, "warnings": ["Nothing tests how far the two crystals would react in time, or whether this interface could be grown. Other faces, endings or oxygen contents can give very different values."], "substrate": {"formula": "NbN", "space_group": "P-6m2", "lattice_lengths_A": [2.948, 2.948, 2.873], "face": "(10-10)", "cells_in_the_ending": 1, "outer_planes_before_relaxing": "N, Nb at 0.9 Å, N at 2.6 Å", "on_the_relaxed_bare_face": "each element's outermost atom lies at a depth of 0.0 Å for N and 0.6 Å for Nb", "bare_work_function_eV": 5.58}, "film": {"formula": "NbB", "space_group": "Cmcm", "lattice_lengths_A": [3.292, 8.725, 3.164], "face": "(010)", "cells_in_the_ending": 1, "outer_planes_before_relaxing": "Nb, B at 0.8 Å, B at 1.8 Å, Nb at 2.5 Å", "on_the_relaxed_bare_face": "each element's outermost atom lies at a depth of 0.0 Å for Nb and 0.8 Å for B", "note": "The lattice lengths are the unstrained crystal's, and the bare levels the strained film's.", "bare_work_function_eV": 4.02}, "fit": "4 cells of NbB(010) on 5 of NbN(10-10), with [001] along [1-21-6], in 42.3 Å² and 98 atoms; the film is strained by +2.4% and −0.8% in the plane and −0.2% along its normal", "values": {"work_of_separation_J_per_m2": 3.88, "shortest_distance_across_A": 2.02, "contact_potential_eV": -1.56}, "standard_errors": {}, "definitions": {"work_of_separation_J_per_m2": "The energy to part the interface into two relaxed slabs, with the film still strained.", "shortest_distance_across_A": "The shortest distance between an atom of the substrate and one of the film.", "contact_potential_eV": "The film's work function less the substrate's, on the bare faces that join."}, "search": ["the learned potential PET-MAD, with D3's dispersion, relaxed 32 placings, and has a work of separation of 4.14 J/m² for this one", "NbN ends, before relaxing and in one cell of its face, in N, Nb at 0.9 Å, N at 2.6 Å", "NbB ends, before relaxing and in one cell of its face, in Nb, B at 0.8 Å, B at 1.8 Å, Nb at 2.5 Å"], "other_endings": [], "bonding": "shortest distance across 2.02 Å (Nb–N, the film's atom first); contacts within 1.17 times their covalent radii and 0.7 Å of both atoms' shortest: Nb–N 16.5 per nm² at 2.02–2.54 Å, Nb–Nb 4.7 per nm² at 2.76–2.94 Å", "structure": {"cell_A": [[-5.746, 2.948, 0.0], [-2.873, -5.896, 0.0], [0.0, 0.0, 38.4]], "symbols": "Nb N Nb N Nb N Nb N Nb N Nb N Nb N Nb N Nb N Nb N Nb N Nb N Nb N Nb N Nb N Nb N Nb N Nb N Nb N Nb N Nb N Nb N Nb N Nb N Nb N Nb B B Nb Nb B B Nb Nb B B Nb Nb B B Nb Nb B B Nb Nb B B Nb Nb B B Nb Nb B B Nb Nb B B Nb Nb B B Nb Nb B B Nb Nb B B Nb", "substrate_atoms": 50, "positions_from_the_learned_potential_A": [[-5.75, -0.0, 7.16], [-4.31, -1.48, 8.01], [-5.75, -1.48, 9.69], [-4.31, -2.95, 10.55], [-5.75, -0.0, 12.25], [-4.31, -1.47, 13.11], [-5.74, -1.47, 14.82], [-4.32, -2.95, 15.65], [-5.74, -2.93, 17.4], [-4.3, -1.47, 18.06], [-5.75, 2.95, 7.16], [-4.31, 1.47, 8.01], [-5.75, 1.47, 9.69], [-4.31, -0.0, 10.55], [-5.75, 2.95, 12.25], [-4.31, 1.47, 13.11], [-5.74, 1.47, 14.81], [-4.3, 0.01, 15.66], [-5.73, -0.0, 17.37], [-4.28, 1.59, 18.22], [-2.87, -0.0, 7.16], [-1.44, -1.48, 8.01], [-2.87, -1.48, 9.69], [-1.44, -2.95, 10.55], [-2.87, -0.0, 12.25], [-1.44, -1.47, 13.11], [-2.87, -1.48, 14.82], [-7.18, -0.0, 15.66], [-2.87, -2.95, 17.4], [-1.38, -1.56, 18.14], [-5.75, -2.95, 7.16], [-4.31, -4.43, 8.01], [-2.87, 1.47, 9.69], [-1.44, -0.0, 10.55], [-5.75, -2.95, 12.25], [-4.31, -4.42, 13.11], [-5.74, -4.42, 14.82], [-1.45, -0.01, 15.65], [-2.87, -0.0, 17.4], [-4.36, -4.46, 18.13], [-2.87, -2.95, 7.16], [-7.18, -1.48, 8.01], [-2.87, -4.42, 9.69], [-7.18, -2.95, 10.55], [-2.87, -2.95, 12.25], [-7.18, -1.47, 13.11], [-2.87, -4.42, 14.81], [-7.18, -2.94, 15.66], [-0.01, 0.0, 17.32], [-7.23, -1.43, 18.22], [-2.57, -2.23, 31.24], [-3.29, -0.02, 30.52], [-1.85, -0.76, 29.52], [-4.01, -1.49, 28.77], [-1.85, -0.75, 26.96], [-5.45, -4.44, 26.22], [-2.57, -2.23, 25.18], [-3.29, -0.02, 24.44], [-2.57, -2.23, 22.62], [-3.29, -0.01, 21.86], [-1.86, -0.74, 20.93], [-5.49, -4.45, 20.0], [-4.01, -5.18, 31.24], [-4.73, -2.97, 30.52], [-3.29, -3.7, 29.52], [-5.44, -4.44, 28.77], [-3.29, -3.7, 26.96], [-4.01, -1.49, 26.22], [-4.01, -5.18, 25.18], [-4.73, -2.97, 24.44], [-4.0, -5.18, 22.61], [-4.72, -2.98, 21.85], [-3.3, -3.69, 20.93], [-4.02, -1.48, 20.06], [-5.45, -0.76, 31.24], [-6.16, 1.45, 30.52], [-4.73, 0.72, 29.52], [-6.88, -0.02, 28.77], [-4.73, 0.72, 26.96], [-8.32, -2.97, 26.22], [-5.45, -0.76, 25.18], [-6.16, 1.46, 24.44], [-5.46, -0.75, 22.62], [-6.17, 1.46, 21.85], [-4.75, 0.7, 20.95], [-8.14, -3.02, 20.04], [-6.88, -3.7, 31.24], [-7.6, -1.5, 30.52], [-6.16, -2.23, 29.52], [-8.32, -2.97, 28.77], [-6.16, -2.23, 26.96], [-6.88, -0.02, 26.22], [-6.88, -3.7, 25.18], [-7.6, -1.5, 24.44], [-6.89, -3.7, 22.63], [-7.6, -1.49, 21.84], [-6.13, -2.24, 20.94], [-6.96, 0.02, 20.01]], "relaxed_positions_A": [[-5.75, -0.0, 7.16], [-4.31, -1.48, 8.01], [-5.75, -1.48, 9.69], [-4.31, -2.95, 10.55], [-5.75, 0.0, 12.25], [-4.31, -1.47, 13.11], [-5.74, -1.47, 14.81], [-4.32, -2.95, 15.66], [-5.75, -2.93, 17.38], [-4.3, -1.49, 18.06], [-5.75, 2.95, 7.16], [-4.31, 1.47, 8.01], [-5.75, 1.47, 9.69], [-4.31, -0.0, 10.55], [-5.75, 2.95, 12.25], [-4.31, 1.47, 13.11], [-5.75, 1.47, 14.81], [-4.3, 0.01, 15.67], [-5.73, 0.0, 17.37], [-4.25, 1.6, 18.22], [-2.87, -0.0, 7.16], [-1.44, -1.48, 8.01], [-2.87, -1.48, 9.69], [-1.44, -2.95, 10.55], [-2.87, 0.0, 12.25], [-1.44, -1.47, 13.11], [-2.88, -1.48, 14.81], [-7.18, -0.01, 15.66], [-2.88, -2.96, 17.39], [-1.39, -1.58, 18.11], [-5.75, -2.95, 7.16], [-4.31, -4.43, 8.01], [-2.87, 1.47, 9.69], [-1.44, -0.0, 10.55], [-5.75, -2.95, 12.25], [-4.31, -4.42, 13.11], [-5.75, -4.42, 14.81], [-1.45, -0.01, 15.65], [-2.88, -0.01, 17.39], [-4.39, -4.45, 18.1], [-2.87, -2.95, 7.16], [-7.18, -1.48, 8.01], [-2.87, -4.42, 9.69], [-7.18, -2.95, 10.55], [-2.87, -2.95, 12.25], [-7.18, -1.47, 13.11], [-2.88, -4.42, 14.81], [-7.18, -2.94, 15.67], [-0.02, 0.0, 17.33], [-7.24, -1.42, 18.23], [-2.56, -2.21, 31.27], [-3.28, -0.0, 30.55], [-1.84, -0.74, 29.55], [-4.0, -1.48, 28.8], [-1.84, -0.74, 26.99], [-5.43, -4.42, 26.25], [-2.56, -2.21, 25.21], [-3.28, 0.0, 24.47], [-2.56, -2.21, 22.63], [-3.29, 0.01, 21.89], [-1.84, -0.72, 20.94], [-5.5, -4.48, 20.0], [-4.0, -5.16, 31.27], [-4.72, -2.95, 30.55], [-3.28, -3.69, 29.55], [-5.43, -4.43, 28.8], [-3.28, -3.69, 26.99], [-4.0, -1.48, 26.25], [-4.0, -5.16, 25.21], [-4.72, -2.95, 24.47], [-3.99, -5.16, 22.62], [-4.7, -2.97, 21.84], [-3.28, -3.69, 20.93], [-3.99, -1.43, 20.06], [-5.43, -0.74, 31.27], [-6.15, 1.47, 30.55], [-4.72, 0.73, 29.55], [-6.87, -0.0, 28.8], [-4.72, 0.74, 26.99], [-8.31, -2.95, 26.25], [-5.43, -0.74, 25.21], [-6.15, 1.48, 24.47], [-5.44, -0.75, 22.63], [-6.16, 1.47, 21.85], [-4.74, 0.71, 20.95], [-8.11, -2.98, 20.04], [-6.87, -3.69, 31.27], [-7.59, -1.48, 30.55], [-6.15, -2.21, 29.55], [-8.31, -2.95, 28.8], [-6.15, -2.21, 26.99], [-6.87, -0.0, 26.25], [-6.87, -3.69, 25.21], [-7.59, -1.48, 24.48], [-6.87, -3.69, 22.62], [-7.59, -1.47, 21.88], [-6.11, -2.22, 20.93], [-6.97, -0.02, 20.04]], "largest_force_eV_per_A": 0.043}, "run_times": ["structure search with the learned potential PET-MAD and D3 (98 atoms): 130 s on 16 vCPUs (AMD EPYC).", "r²SCAN+rVV10 relaxation of a slab in our DFT code, 3 runs (48 to 98 atoms): 38 to 265 s each on 16 vCPUs (AMD EPYC).", "r²SCAN+rVV10 single point of a slab in our DFT code, 3 runs (48 to 98 atoms): 16 to 257 s each on 16 vCPUs (AMD EPYC, Intel Xeon)."]}